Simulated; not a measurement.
{"material": "amorphous Zr₃₆Ti₂₇Hf₂₂Y₁₅ oxide", "nominal_atomic_percent": {"Hf": 7.52, "O": 65.81, "Ti": 9.23, "Y": 5.13, "Zr": 12.31}, "how_its_cells_were_made": "The learned potential PET-MAD-S 1.6 cooled 6 melts of about 99 atoms (starting temperature 3900 to 4400 K) at 86 to 96 K/ps, with its pressure corrected to DFT's, to 45% of their starting temperature, and then to 300 K in a few ps. VASP, in r²SCAN+rVV10 without spin, then relaxed each glass's atoms and volume at 0 K. Springs kept the hot anions from pairing. So fast a quench leaves more disorder than a real glass has, and the composition may really crystallise or unmix.", "cell": "Number 6 of 6. One cell's values scatter about the glass's.", "atoms_in_the_cell": {"Hf": 8, "O": 68, "Ti": 10, "Y": 4, "Zr": 13}, "structure": {"method": "A learned potential's quench, last relaxed in r²SCAN+rVV10 by our DFT code.", "cubic_cell_side_angstrom": 10.783, "positions_angstrom": {"Hf": [[7.49, 5.28, 8.29], [1.26, 10.13, 10.5], [10.73, 4.65, 7.61], [8.15, 2.41, 2.05], [3.55, 8.38, 1.33], [0.38, 4.69, 2.66], [7.81, 1.87, 7.75], [2.07, 7.0, 7.34]], "O": [[6.27, 1.43, 6.65], [6.98, 4.6, 6.38], [1.52, 8.91, 1.61], [5.62, 5.9, 4.13], [7.2, 9.18, 3.07], [1.88, 10.13, 3.86], [9.31, 3.27, 6.9], [1.44, 5.35, 6.3], [8.84, 8.29, 0.58], [1.14, 4.14, 9.18], [4.98, 8.62, 4.85], [5.39, 9.57, 7.98], [0.23, 5.85, 0.66], [1.95, 2.19, 4.67], [10.06, 9.16, 3.12], [0.34, 8.26, 10.38], [0.37, 6.63, 8.28], [10.23, 6.34, 3.16], [1.86, 0.91, 1.85], [4.11, 10.04, 2.44], [6.72, 7.31, 7.46], [0.78, 0.29, 6.42], [8.83, 1.77, 0.26], [2.91, 6.34, 9.17], [9.34, 0.72, 8.56], [6.76, 0.8, 9.27], [4.05, 4.1, 4.73], [9.04, 6.16, 7.01], [4.98, 7.91, 10.41], [7.54, 6.65, 9.91], [3.58, 3.61, 7.1], [2.06, 4.83, 3.71], [3.83, 2.36, 2.24], [3.08, 8.66, 8.08], [10.51, 3.85, 4.55], [0.82, 9.93, 8.52], [7.43, 4.08, 0.96], [1.81, 8.43, 5.92], [9.01, 8.76, 8.4], [4.15, 1.62, 10.28], [7.84, 0.82, 3.27], [10.35, 0.84, 3.8], [1.4, 1.58, 10.11], [3.25, 9.83, 10.65], [7.59, 3.83, 3.55], [6.32, 1.69, 1.34], [3.4, 3.85, 10.21], [9.04, 0.76, 6.08], [2.95, 6.31, 1.14], [7.53, 6.56, 2.27], [5.05, 4.72, 1.67], [7.28, 9.54, 5.8], [3.0, 7.48, 3.39], [6.44, 9.85, 0.47], [5.44, 5.37, 8.49], [1.59, 3.75, 1.11], [9.94, 3.32, 1.96], [7.84, 7.2, 4.9], [3.45, 10.49, 5.69], [10.46, 10.58, 0.88], [5.27, 7.59, 2.18], [5.22, 0.77, 4.18], [9.73, 9.02, 5.97], [3.99, 6.6, 6.64], [7.16, 3.38, 8.9], [3.25, 0.68, 8.1], [1.13, 2.93, 6.98], [9.41, 4.9, 9.24]], "Ti": [[2.73, 2.27, 0.84], [0.5, 10.56, 2.62], [2.31, 10.18, 7.23], [8.21, 7.95, 6.61], [6.29, 7.72, 3.92], [2.32, 3.84, 5.44], [6.73, 4.96, 2.4], [10.1, 10.26, 7.36], [2.98, 8.83, 4.61], [2.2, 5.35, 10.52]], "Y": [[8.69, 5.11, 4.98], [8.5, 10.55, 10.38], [5.68, 3.28, 10.62], [10.41, 3.2, 10.62]], "Zr": [[3.24, 0.96, 3.63], [3.83, 5.59, 3.06], [9.67, 7.15, 9.56], [4.87, 7.44, 8.44], [6.06, 0.05, 2.44], [2.62, 2.63, 8.63], [10.55, 7.75, 1.67], [8.77, 10.13, 4.38], [5.03, 10.61, 9.68], [6.83, 7.75, 0.72], [5.03, 4.9, 6.34], [10.64, 2.01, 5.55], [5.53, 10.51, 6.07]]}}, "density": {"method": "The volume that VASP's r²SCAN+rVV10 gave after the learned potential's quench.", "known_error": "It was 4% from the measured density (root mean square) in 45 oxide glasses and dense films.", "g_per_cm3": 6.01}, "thermal_conductivity": {"method": "Calculated by the harmonic theory of Allen and Feldman, in r²SCAN+rVV10 without spin, by our plane-wave PAW DFT code. That relaxed the cell's atoms again at its volume, to 0.003 eV/Å, and found its force constants by perturbation theory, at 500 eV and Γ. They were interpolated to 4×4×4 wavevectors, with the long-ranged forces of the Born charges. A mode's diffusivity sums its couplings to the others by the heat flux, and we gave that sum's delta function a Gaussian's standard deviation of 1.1 meV, which is four spacings of the lower half of the modes. The modes have Bose–Einstein statistics, and the structure is frozen at every temperature. Anharmonicity, the long free paths of sound waves, any electrons' heat and a film's interfaces are left out.", "known_error": "It usually reads low, and it failed its check on films. For about 55 bulk oxide glasses at room temperature, it gave a median 0.8 of the measured value, and 0.65 to 1.1 for eight in ten. About a quarter of those were measured as diffusivities, which we multiplied by our own heat capacities. For 19 oxide and nitride films the median was 0.8 too, but that range was 0.5 to 1.6, and it predicted the changes between one laboratory's films no better than assuming none. In–Zn and In–Ga–Zn oxides read 0.45 to 0.75, and no oxide of Hf or Zr could be checked. Other temperatures are nearly unchecked, and the cold values can be much lower still, as Si₃N₄'s was at 100 K.", "at_300_k_w_per_m_k": 0.984, "along_x_y_and_z_at_300_k_w_per_m_k": [1.04, 0.975, 0.934], "by_temperature_w_per_m_k": {"100 K": 0.454, "150 K": 0.655, "200 K": 0.804, "250 K": 0.909, "300 K": 0.984, "400 K": 1.08, "500 K": 1.13, "600 K": 1.16}}, "dielectric_response": {"method": "Perturbation theory in r²SCAN+rVV10 by our DFT code, on a shifted 2×2×2 mesh, with the ions' part from the harmonic modes at Γ. One soft mode can dominate that part in a cell.", "known_error": "These weren't themselves checked against measurements. In 356 oxide cells both constants were a median 2% above those of a method in VASP, whose static constant erred by about 25% against measured oxides. That one was 1.6 to 1.8 times too high for five of nine films with much La or Zr, and only 0.4 to 0.6 of the four highest measured constants, those of Nb₂O₅, SrTa₂O₆, LaLuO₃ and a bismuth borate.", "electronic_dielectric_constant": 4.8, "static_dielectric_constant": 26.4, "mean_born_charges_e": {"Hf": 5.12, "O": -2.56, "Ti": 4.91, "Y": 4.08, "Zr": 5.23}}, "run_times": ["r²SCAN+rVV10 relaxation, perturbation theory with a field and Allen–Feldman sums in our DFT code (103 atoms): 741 s on 16 vCPUs (AMD EPYC)."]}